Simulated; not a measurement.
{"formula": "RbNdBeF6", "space_group": "P2_1/m", "property": "band gap", "method": {"name": "HSE06, without phonons or spin–orbit coupling", "program": "our DFT code"}, "notes": ["Real 4f levels can lie within the gap, and absorb light below it.", "Coordinates of k are in the reciprocal axes of the conventional cell.", "The remaining notes are on the crystal's structure and ground state.", "Nd is calculated as trivalent, with its 4f electrons held in the core, so their moment and levels are left out. Its PAW file is pslibrary's, regenerated with an added f projector that was set by agreement with VASP."], "values": {"band_gap_eV": 9.59, "gap_type": "indirect", "valence_top_at": "zone-boundary point k = (0.5, 0, −0.5)", "conduction_bottom_at": "Γ", "least_direct_gap_eV": 9.68, "least_direct_gap_at": "Γ"}, "structure": {"cell": {"a": 6.482, "b": 6.052, "c": 7.335, "beta": 113.1}, "sites": [["Rb", "2e", 0.0812, 0.25, 0.2191], ["Nd", "2e", 0.3876, 0.25, 0.8175], ["Be", "2e", 0.766, 0.25, 0.5319], ["F", "2e", 0.5597, 0.25, 0.5857], ["F", "2e", 0.9836, 0.25, 0.7248], ["F", "4f", 0.2343, 0.5435, 0.5935], ["F", "4f", 0.3141, 0.5022, 0.0307]], "relaxed_in": "r²SCAN", "starting_structure": "a guess, made by putting other elements into another crystal's structure, and relaxing or resizing it with learned potentials"}, "ground_state": {"method": "r²SCAN", "program": "our DFT code", "energy_above_hull_meV_per_atom": 0, "band_gap_eV": 8.18, "magnetic_order_without_4f_moments": "none"}, "notes_on_the_results": {"on_the_method": {"known_error": "In our tests on 19 halides to which it gave over 6 eV, HSE06 was 2 eV narrower than the measured gap on average."}}, "run_times": {"this_property": ["Our DFT code, HSE06 single point with band energies (18 atoms, 3×3×3 k-mesh, bands at 8 k-points): 1.9 min on 16 vCPUs (Intel Xeon)."]}}